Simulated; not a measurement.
{"formula": "Sr2GeAsP", "space_group": "P2_1/m", "property": "plasma frequency and Fermi velocity", "method": {"name": "r²SCAN+rVV10", "program": "The DFT code and BoltzTraP2 26.3.1", "known_error": "In our tests on 28 metals, its plasma frequencies missed the measured ones by 13% in the median and were mostly too high, most of all in the magnets Fe and FeSn, at 1.7 and 2.6 times the measured."}, "notes": ["BoltzTraP2 interpolated the bands from 1533 irreducible k-points. The sums over the Fermi surface are at 300 K, without spin–orbit coupling. The plasma frequency is Drude's, unscreened. All electrons are taken to have one mean free path λ, which isn't calculated. Correlations that make electrons heavier are left out."], "structure": {"cell": {"a": 7.305, "b": 4.426, "c": 8.343, "beta": 90.64}, "sites": [["Sr", "2e", 0.2414, 0.25, -0.0003], ["Sr", "2e", 0.2407, 0.25, 0.4968], ["Ge", "2e", 0.5732, 0.25, 0.7631], ["As", "2e", 0.9043, 0.25, 0.7489], ["P", "2e", 0.5635, 0.25, 0.2612]], "relaxed_in": "r²SCAN+rVV10", "starting_structure": "a calculated one from the Alexandria database"}, "values": {"plasma_frequency_eV": 3.1, "rms_fermi_velocity_1e5_m_per_s": 6.01, "resistivity_times_mean_free_path_1e-16_ohm_m2": 34.3, "lowest_plasma_frequency_eV": 0.77, "highest_plasma_frequency_eV": 5.0, "resistivity_times_mean_free_path_along_best_axis_1e-16_ohm_m2": 14.1, "resistivity_times_mean_free_path_along_worst_axis_1e-16_ohm_m2": 339}, "ground_state": {"method": "r²SCAN+rVV10", "program": "dft", "energy_above_hull_meV_per_atom": 121, "magnetic_order": "none"}, "notes_on_the_results": {"notes": ["The plasma frequency is 5.00 eV along b, 1.78 along c and 0.77 normal to the bc plane, with a root mean square of 3.10. On their own k-mesh, these sums have 0.27 states per eV and atom at the Fermi level.", "The resistivity times λ is 14.1 × 10⁻¹⁶ Ω m² along b, 74.0 along c and 339 along a, with a harmonic mean of 34.3."]}, "run_times": {"this_property": ["r²SCAN+rVV10 single point with band energies, 7 runs (10 atoms, 168 k-points): from 8 s (bands at 216 k-points) to 72 s (bands at 1,533 k-points) on 16 vCPUs, summing to 3.2 min.", "BoltzTraP2, band interpolation and Boltzmann transport, 4 runs (10 atoms, 4 bands): from 2 s (84 irreducible k-points) to 8 s (1,533 irreducible k-points) on 4 vCPUs (Intel Xeon), summing to 16 s.", "Together these used 52 vCPU-minutes."]}}